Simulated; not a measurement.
{"formula": "RhAuGe2", "space_group": "R-3m", "property": "orbital make-up of the electronic states", "method": {"name": "r²SCAN, with Löwdin's projections of the states", "program": "our DFT code", "known_error": "In our tests on 61 crystals, our DFT code and VASP agreed within 0.05 eV on a centre and 1 point on a share nine times in ten, but another choice of orbitals often changes a share by 10 to 60% of itself, and typically moves a centre by 0.1 eV, or by 0.3 for an early metal's d and 0.7 for a metal's p."}, "notes": ["Our DFT code projects the states on free atoms' orbitals, made orthogonal by Löwdin's method, and our own script averages over energy, so counts and shares are approximate.", "A shell's centre is the mean energy of the middle 80% of its filled states, over all its element's atoms, and its marks are the means around their 10% and 90% points. Its count includes its share of the bonds, so a formally empty shell has one too.", "Energies are from the Fermi level, and states are counted down to −12 eV, or −17 for Ge 4s and Ge 4p. A shell may have gaps between its marks, so its centre is a mean and needn't be a level. Weight in a distant band can pull a mark far out, and the centre too.", "Densities of states are of both spins, and are converged to about 5%, except beside narrow peaks and in dips. Those at the Fermi level are averaged over about 0.1 eV, so beside a steep edge they take in its tail.", "The rest of the states lies in shells that aren't named, such as most elements' outer s, or in no orbital, as between the atoms. Most metals' empty p shells aren't projected on, so their neighbours' counts and shares take in part of that weight.", "These states are calculated without spin–orbit coupling, which would split Au 5d."], "values": {"filled_shells": {"Rh 4d": {"electrons_per_atom": 8.4, "centre_eV": -3.32, "lower_mark_eV": -5.9, "upper_mark_eV": -1.2}, "Au 5d": {"electrons_per_atom": 9.6, "centre_eV": -4.43, "lower_mark_eV": -5.8, "upper_mark_eV": -2.8}, "Ge 4s": {"electrons_per_atom": 1.5, "centre_eV": -8.77, "lower_mark_eV": -11.4, "upper_mark_eV": -2.8}, "Ge 4p": {"electrons_per_atom": 2.6, "centre_eV": -3.98, "lower_mark_eV": -8.3, "upper_mark_eV": -0.9}}, "states_at_the_fermi_level_per_eV_per_atom": 0.58, "mean_states_per_eV_per_atom_in_ranges_from_the_fermi_level": {"−1.5 to 0 eV": 0.46, "−0.3 to 0 eV": 0.35, "0 to 0.3 eV": 0.62, "0 to 1.5 eV": 0.35}, "shares_at_the_fermi_level_percent": {"Rh 4d": 41, "Ge 4p": 39, "Au 5d": 9, "Ge 4s": 3, "the rest": 8}, "states_at_the_fermi_level_per_eV_per_atom_of_its_element": {"Rh 4d": 0.95, "Au 5d": 0.2, "Ge 4s": 0.033, "Ge 4p": 0.45}}, "structure": {"cell": {"a": 3.057, "c": 25.646}, "sites": [["Rh", "3a", 0, 0, 0], ["Au", "3b", 0, 0, 0.5], ["Ge", "6c", 0, 0, 0.4036]], "relaxed_in": "r²SCAN", "starting_structure": "a calculated one from the Alexandria database"}, "ground_state": {"method": "r²SCAN", "program": "our DFT code", "energy_above_hull_meV_per_atom": 141, "magnetic_order": "none"}, "notes_on_the_results": {"notes": ["Within 1.5 eV of the Fermi level the density of states, per eV and atom and averaged over about 0.1 eV, is highest (0.72) at −1.05 eV. Within 1.5 eV of the Fermi level it is lowest (0.21) at +0.75 eV."]}, "run_times": {"this_property": ["Our DFT code, r²SCAN single point with density of states (4 atoms, 13×13×13 k-mesh, 25×25×25 k-mesh for the density of states): 14 s on 16 vCPUs (AMD EPYC)."]}}